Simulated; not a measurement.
{"property": "XPS core-level shifts at a defect", "host": "β-Ga₂O₃", "formula": "Ga2O3", "space_group": "C2/m", "defect": "Cl on a site of O next to Mg on a site of Ga", "symbol": "Cl_O–Mg_Ga(0)", "charge": 0, "series": ["Core-level shifts of Mg in β-Ga₂O₃", "Core-level shifts of Cl in β-Ga₂O₃", "Core-level shifts of the host's atoms around a guest on a site of O next to Mg on a site of Ga in β-Ga₂O₃"], "method": "Every value is calculated by DFT, and not measured, in the plane-wave PAW program VASP 6.6.1. The cell has 170 sites, on a lattice from r²SCAN in our DFT code, with one mean-value k-point, a cutoff of 410 eV, a finer grid for the density than usual and the PAW files Cl_GW, Ga_d_GW, Mg_GW and O. The start is the lowest state of this charge in an earlier search of many sites, shapes and spins, in r²SCAN and HSE06. Its relaxation is in the meta-GGA r²SCAN, as a closed shell. That state's bonds, charges and core levels are used to choose at most three atoms, within 5.5 Å of the defect. On that structure, r²SCAN, the screened hybrid HSE06 and the GGA PBEsol give each one's binding energy as the difference of two total energies (ΔSCF), without and with a whole core hole. Its electron leaves the cell, the valence electrons relax, and the atoms and the other core electrons are held. The hole has no spin, and there is no spin–orbit coupling. Such an energy holds a constant of the PAW file, so only its shift is given, from a reference in the same supercell. Our own code aligns each cell with the perfect one by its far atoms' core levels, and takes out the potential of a charged defect's images, as Kumagai and Oba's point charges (Phys. Rev. B 89, 195205) in the crystal's calculated static permittivity. Bader charges are from critic2, with the smooth valence density summed in the whole density's basins, so they can differ from all-electron ones. The warm-ups start from neutral atoms' density, which in a charged cell draws a harmless warning from VASP's mixer (BRMIX).", "definitions": "A positive shift is to a higher binding energy. It's that between two peaks of one sample, with one Fermi level, in the limit of few defects. A defect that moves the Fermi level also moves all the peaks together, which isn't counted. A charged defect's own potential is counted, with no screening by free carriers or by a nearby defect of the other sign. The initial-state part is from the Kohn–Sham core level in the ground state, and the screening part is the rest, which is negative where the electrons screen the hole better than at the reference. The final state is the one that an SCF with a closed shell reached, and there are no satellites, widths or intensities. Few atoms lie beside a dilute defect, so a shift doesn't show that its peak could be seen. A small v is a vacancy.", "lab_check": "This method missed its lab check, whose mark was a mean miss of 25%. On 36 shifts of a host's atom with one or two known bonds changed, r²SCAN's mean miss was 0.63 eV, or 56% of the measured shifts' mean size (59% in HSE06 and 52% in PBEsol). Of the 34 that were measured at 0.3 eV or more, it gave 33 the right sign and 1 almost no shift, but it gave the smaller shift of Si–H in silicon the wrong sign. All are lines of O, C, Si, Ge or As, so no metal's line was checked, and none was measured at a lone defect in a bulk crystal. They are of the same bond at a surface, at an interface or in a film, where its strain, screening and charge differ. Our shift was too large in 13 of the 14 where our defect was charged (mostly O–H), and too small in 15 of the 22 where it was neutral. On 6 shifts between two forms of a guest, mostly in heavily doped or implanted samples, r²SCAN's mean miss was 2.55 eV (89%), with every sign right. Most of that miss is from two shifts in SiO₂ between forms of opposite charge, which it made about 2.5 times too large.", "known_error": "In our tests in r²SCAN, a cell about twice as large moved 35 shifts at 16 charged defects by a mean 0.02 eV (1.5% of their mean size) and at most 0.08, and 12 shifts at 6 neutral ones by a mean 0.04 eV (6%) and at most 0.15, at a deep defect in silicon. A cutoff of 600 eV with harder PAW files for the light elements moved 20 shifts by a mean 0.01 eV (0.7%). Like atoms' core levels in the perfect cells differ by up to 0.04 eV, and mostly by under 0.01, so a shift of under 0.1 eV means little. Searching 61 defects again, with three times the random moves, found a lower state at 7 of their 183 stable charges (4%).", "notes": ["In our test on one pair of gas molecules, the frozen core of this PAW file for Mg made the Mg 2p shift 13% larger than all-electron ΔSCF's in PySCF."], "lines": [{"line": "Mg 2p", "atom": "Mg1", "which": "the defect's own Mg", "neighbours_in_r²SCAN": "5 O at 1.96 to 2.14 Å and 1 Cl at 2.40 Å", "Bader_charge_in_r²SCAN_e": 1.68, "against": "the line of Mg_Ga(-1) in the same crystal", "shift_eV": {"r²SCAN": 0.66, "HSE06": 0.67, "PBEsol": 0.63}, "agreement_between_methods": "The three methods agree on the sign. They span 0.04 eV, or 6% of their mean size.", "parts_in_r²SCAN_eV": {"initial_state": 0.73, "screening": -0.07}, "alignment_and_images_included_in_r²SCAN_eV": 0.37, "reference_sites_in_r²SCAN": [{"neighbours": "6 O at 1.99 to 2.14 Å", "Bader_charge_e": 1.69}]}, {"line": "Cl 2p", "atom": "Cl2", "which": "the defect's own Cl", "neighbours_in_r²SCAN": "2 Ga at 2.24 to 2.38 Å, 1 Mg at 2.40 Å and 3 O at 2.84 to 2.87 Å", "Bader_charge_in_r²SCAN_e": -0.68, "against": "the line of Cl_O(+1) in the same crystal", "shift_eV": {"r²SCAN": -0.45, "HSE06": -0.47, "PBEsol": -0.43}, "agreement_between_methods": "The three methods agree on the sign. They span 0.04 eV, or 9% of their mean size.", "parts_in_r²SCAN_eV": {"initial_state": -0.59, "screening": 0.14}, "alignment_and_images_included_in_r²SCAN_eV": -0.32, "reference_sites_in_r²SCAN": [{"neighbours": "3 Ga at 2.27 to 2.39 Å and 5 O at 2.84 to 2.88 Å", "Bader_charge_e": -0.63}]}, {"line": "Ga 2p", "atom": "Ga8", "which": "the Ga whose bonds the defect changes most, or one of several such, which is on or near a site of its own, 2.2 Å from the nearest part of the defect", "neighbours_in_r²SCAN": "3 O at 1.80 to 1.82 Å and 1 Cl at 2.24 Å", "Bader_charge_in_r²SCAN_e": 1.86, "against": "the line of Ga on the same kind of site in the perfect crystal", "shift_eV": {"r²SCAN": 0.65, "HSE06": 0.65, "PBEsol": 0.59}, "shift_from_the_mean_line_of_all_its_sites_eV": {"r²SCAN": 0.7, "HSE06": 0.7, "PBEsol": 0.65}, "agreement_between_methods": "The three methods agree on the sign. They span 0.06 eV, or 10% of their mean size.", "parts_in_r²SCAN_eV": {"initial_state": 0.79, "screening": -0.14}, "alignment_and_images_included_in_r²SCAN_eV": 0.04, "reference_sites_in_r²SCAN": [{"is_this_atom's": true, "share": 0.5, "neighbours": "4 O at 1.84 to 1.87 Å", "Bader_charge_e": 1.91, "shift_from_the_mean_eV": 0.04}, {"share": 0.5, "neighbours": "6 O at 1.94 to 2.08 Å", "Bader_charge_e": 2.0, "shift_from_the_mean_eV": -0.04}]}], "structure_in_r²SCAN": {"shape": "One Mg lies on a 6-fold site of Ga, with 5 O at 1.96 to 2.14 Å and 1 Cl at 2.40 Å. One Cl lies 0.38 Å from a 3-fold site of O, with 2 Ga at 2.24 to 2.38 Å, 1 Mg at 2.40 Å and 3 O at 2.84 to 2.87 Å. Those two atoms are 2.40 Å apart. The site of Ga that holds Mg is of kind 2 of 2, which has 6 O at 1.94 to 2.07 Å in the perfect crystal. The site of O that holds Cl is of kind 3 of 3, which has 3 Ga at 1.84 to 1.94 Å in the perfect crystal.", "largest_force_eV_per_Å": 0.02, "triplet_above_the_closed_shell_at_this_structure_and_k_point_eV": 3.63, "nearest_and_most_shifted_atoms": {"columns": "atom, x, y and z (Å from the defect's middle), Bader charge (e), and initial-state shift (eV; Cl 2p, Ga 2p, Mg 2p and O 1s) from its own site in the perfect crystal, or for one of the defect's own atoms from its reference", "rows": ["Mg1 -0.367 0.842 0.768 +1.68 +0.73", "Cl2 0.368 -0.842 -0.768 -0.68 -0.59", "O3 -2.245 0.700 0.231 -1.35 -0.59", "O4 -0.463 2.334 2.075 -1.36 -0.46", "O5 0.089 2.291 -0.556 -1.34 -0.68", "O6 1.626 0.709 1.352 -1.35 -0.44", "O7 -0.466 -0.894 2.017 -1.34 -0.14", "Ga8 -0.597 -0.812 -2.790 +1.86 +0.79", "Ga9 -0.369 -2.477 0.801 +1.96 +0.39", "O10 2.534 -2.356 -1.805 -1.30 -0.06", "O11 2.529 0.703 -1.799 -1.30 -0.08", "O12 1.590 -2.393 1.315 -1.31 +0.01", "Ga13 -0.297 3.756 0.599 +2.00 -0.23", "Ga14 1.424 2.221 2.686 +2.00 -0.15", "O15 0.953 -0.820 -3.743 -1.30 +0.23", "O16 -1.460 -2.388 -2.654 -1.28 +0.30", "O17 -1.458 0.762 -2.665 -1.28 +0.26"]}, "references": {"Cl_O(+1)": "One Cl lies 0.37 Å from a 3-fold site of O, with 3 Ga at 2.27 to 2.39 Å and 5 O at 2.84 to 2.88 Å. The site of O that holds Cl is of kind 3 of 3, which has 3 Ga at 1.84 to 1.94 Å in the perfect crystal.", "Mg_Ga(-1)": "One Mg lies on a 6-fold site of Ga, with 6 O at 1.99 to 2.14 Å. The site of Ga that holds Mg is of kind 2 of 2, which has 6 O at 1.94 to 2.07 Å in the perfect crystal."}, "primitive_cell_Å": ["0.0000 3.0398 0.0000", "-1.3888 0.0000 5.6410", "6.1283 -1.5199 0.0022"], "supercell_matrix": [[-2, -2, -1], [-4, 1, 0], [1, -1, -2]], "nearest_image_Å": 12.6}, "run_times": ["r²SCAN relaxation in VASP, with core levels and a triplet's single point, 3 runs (170 atoms): 1,402 to 1,881 s each on 16 vCPUs (Intel Xeon).", "r²SCAN relaxation of the perfect cell in VASP, with core levels (170 atoms): 1,010 s on 16 vCPUs (AMD EPYC).", "r²SCAN single point in VASP, and its Bader charges in critic2, 4 runs (170 atoms): 614 to 828 s each on 16 vCPUs (AMD EPYC, Intel Xeon).", "r²SCAN single points without a core hole and with each, in VASP, from a semilocal warm-up, 5 runs (170 atoms): 544 to 2,215 s each on 16 vCPUs (AMD EPYC).", "HSE06 single point without a core hole, in VASP, from a semilocal warm-up, 4 runs (170 atoms): 2,408 to 3,695 s each on 16 vCPUs (AMD EPYC, Intel Xeon).", "HSE06 single point with a core hole, in VASP, from a semilocal warm-up, 10 runs (170 atoms): 2,048 to 4,122 s each on 16 vCPUs (AMD EPYC, Intel Xeon).", "PBEsol single points without a core hole and with each, in VASP, from a semilocal warm-up, 5 runs (170 atoms): 425 to 892 s each on 16 vCPUs (AMD EPYC, Intel Xeon).", "PBEsol single point without a core hole, in VASP, from a semilocal warm-up (170 atoms): 371 s on 16 vCPUs (AMD EPYC)."]}